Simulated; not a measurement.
{"formula": "BaRhSbO6", "space_group": "P312", "property": "dielectric response", "method": {"name": "r²SCAN finite displacements for the vibrations and the Born charges, by forces and Berry phases, and HSE06 perturbation theory for the electronic permittivity, at 0 K, in its magnetic order", "program": "dft", "known_error": "In our tests of this method on magnetic insulators in which HSE06 gave a value, most of them with a U, the electronic permittivity was typically 5% from the measured one (12 crystals, whose mean errors reached 10%), and the static one typically 7% (15, many measured at room temperature, whose mean errors reached 21%), but no tested crystal had a moment on a 4d or 5d metal."}, "notes": ["Perturbation theory here doesn't take r²SCAN with spin, so the electronic permittivity is HSE06's, on the same structure.", "The indices and the reflectance, at normal incidence, hold well below the gap and above the vibrations, and the polarisability is by Clausius and Mossotti's relation. A single permittivity is a mean over directions, and the single index and the reflectance follow from the mean electronic permittivity. The principal indices are listed lowest first, and the birefringence is their spread.", "Tensors have x along a and y in the plane of a and b, and a Born tensor is that of the atom at its site's listed position, with a row for each direction of the field.", "The listed frequencies are harmonic, at Γ and transverse, with each degenerate set given once. Stability away from Γ wasn't calculated.", "The static permittivity is for a cell that keeps its shape, so it leaves out any part from a piezoelectric strain.", "The values leave out spin–orbit coupling.", "The remaining notes are on the crystal's structure and ground state.", "The magnetic orders were compared without spin–orbit coupling, which is strong on Rh, and can change which is lowest.", "r²SCAN can choose the wrong magnetic order, or give one to a crystal that really has none."], "caution": "Some of these results are doubtful; see the notes after them.", "structure": {"cell": {"a": 5.269, "c": 5.772}, "sites": [["Ba", "1a", 0, 0, 0], ["Rh", "1d", "1/3", "2/3", 0.5], ["Sb", "1f", "2/3", "1/3", 0.5], ["O", "6l", 0.0051, 0.3908, 0.3065]], "relaxed_in": "r²SCAN", "starting_structure": "a calculated one from the Alexandria database"}, "values": {"static_permittivity": 12.6, "electronic_permittivity": 4.67, "ionic_permittivity": 7.92, "refractive_index": 2.16, "principal_refractive_indices": [1.857, 2.298, 2.298], "birefringence": 0.441, "reflectance_below_the_gap": 0.135, "electronic_polarisability_Å3_per_formula_unit": 18.2, "static_permittivity_tensor": [[14.7, 0, 0], [0, 14.7, 0], [0, 0, 8.33]], "electronic_permittivity_tensor": [[5.28, 0, 0], [0, 5.28, 0], [0, 0, 3.45]], "born_charges_e": [{"site": "Ba", "mean": 3.07, "tensor": [[2.64, 0, 0], [0, 2.64, 0], [0, 0, 3.93]]}, {"site": "Rh", "mean": 3.75, "tensor": [[4.4, 0, 0], [0, 4.4, 0], [0, 0, 2.44]]}, {"site": "Sb", "mean": 4.55, "tensor": [[6.22, 0, 0], [0, 6.22, 0], [0, 0, 1.21]]}, {"site": "O", "mean": -1.89, "tensor": [[-2.13, -0.88, -0.26], [-1.22, -2.29, -0.86], [-0.07, -0.66, -1.26]]}], "infrared_active_frequencies_cm-1": [89, 109, 163, 199, 243, 272, 328, 419, 515, 521, 556, 618, 644], "permittivity_that_each_adds": [2.27, 1.24, 0.05, 0.06, 0.1, 1.01, 0.01, 2.03, 0.13, 0.79, 0.0, 0.23, 0.01], "other_optical_frequencies_cm-1": [257, 633, 653], "highest_polar_longitudinal_frequency_cm-1": 680}, "ground_state": {"method": "r²SCAN", "program": "dft", "energy_above_hull_meV_per_atom": 50, "magnetic_order": "antiferromagnetic"}, "notes_on_the_results": {"notes": ["Of the 7.92 that the ions add to the mean permittivity, 2.27 comes from the vibration at 89 cm⁻¹ (kinetic energy 70% Ba and 12% Sb), 2.03 from that at 419 cm⁻¹ (92% O) and 1.24 from that at 109 cm⁻¹ (61% Ba, 24% O and 12% Rh). The polar vibrations' mean frequency, weighted by what each adds and taken over inverse squares, is 136 cm⁻¹.", "The lowest optical vibration's kinetic energy is 70% Ba and 12% Sb, and the highest one's 100% O.", "Where the gap without exact exchange is narrow or closed, as it is here, HSE06's electronic permittivity can be far off.", "For comparison, the crystal was relaxed again and calculated wholly in PBEsol, with a U of 3.5 eV on Rh. Its volume there is 1.3% smaller. Its gap on the k-mesh is then 0.61 eV. That gives a mean electronic permittivity of 6.75 and a static one of 15.3, with the lowest vibration at 88 cm⁻¹. That relaxation, and any run in PBEsol with phonons or Berry phases, count in this record's times, but not in its values.", "The remaining notes are on the crystal's structure and ground state.", "Without a U, the gap in r²SCAN of a compound with moments on an open d shell can be several times too narrow."]}, "run_times": {"this_property": ["r²SCAN finite-difference Γ-point phonons with their ground state (18 atoms, 196 k-points, spin-polarised): 8.8 min on 16 vCPUs (Intel Xeon).", "r²SCAN single point with Berry-phase polarisation, 10 runs (18 atoms, 196 k-points, spin-polarised): 9 to 73 s each on 16 vCPUs (Intel Xeon), summing to 9.6 min.", "HSE06 single point (18 atoms, 32 k-points, spin-polarised): 30 s on 16 vCPUs (Intel Xeon).", "HSE06 DFPT permittivity and Born charges with their ground state (18 atoms, 32 k-points, further k-points of its own for the field's response, spin-polarised): 8.6 min on 32 vCPUs (Intel Xeon).", "PBEsol+U single point, 6 runs (18 atoms, spin-polarised): from 10 s (48 k-points) to 38 s (192 k-points) on 4 vCPUs (AMD EPYC), summing to 1.9 min.", "PBEsol+U search for the lowest filling of the orbitals, 2 runs (18 atoms, 12 k-points, spin-polarised, light settings): 7 to 8 s each on 4 vCPUs (AMD EPYC).", "PBEsol+U relaxation (18 atoms, 75 k-points, spin-polarised, 5 steps): 12 s on 16 vCPUs (AMD EPYC).", "PBEsol+U single point with band energies, 3 runs (18 atoms, 196 k-points, spin-polarised): from 16 s (bands at 16 k-points) to 17 s (bands at 70 k-points) on 16 vCPUs, summing to 49 s.", "PBEsol+U DFPT Γ-point phonons, permittivity and Born charges with their ground state (18 atoms, 196 k-points, further k-points of its own for the field's response, spin-polarised): 3.8 min on 16 vCPUs (Intel Xeon).", "Together these used 11 vCPU-hours."]}}